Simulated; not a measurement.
{"formula": "Ca2SiO4", "space_group": "I4/mmm", "property": "point defect", "of": {"defect": "F on O's site", "site": ["O", "4e", 0, 0, 0.1553]}, "method": {"name": "HSE06 supercell at one k-point, with the atoms held where r²SCAN left them after a search in PBEsol, and corrected for its size", "program": "VASP 6.6.1, with our DFT code for the band gap and the permittivities, and pydefect 0.10.1 for the correction"}, "notes": ["Charges from +1 to −1 were calculated, in a supercell of 63 atoms whose images lie 9.5 Å apart. There, at one mean-value k-point, away from Γ, VASP relaxed twelve defect structures with PBEsol, and then, with r²SCAN, the best at each charge that the defect held. A relaxation stops, often at its first step in the second functional, once it is predicted to gain under 4 meV more in the first or 8 meV in the second, and that gain is counted. One that runs out of steps may have up to 50 meV left. The size correction (after Kumagai and Oba) uses a static permittivity of 11.7 to 16.3 by axis. Of two sites it is on the one that is lowest at a charge of +1, by 0.70 eV in PBEsol. Its other charges were started only there, and on another site its levels may differ.", "Only the nearest neighbours are listed, so longer bonds may be left out.", "The remaining notes are on the crystal's structure and ground state.", "The gap in r²SCAN is typically 20 to 30% too narrow, by our tests."], "caution": "Some of these results are doubtful; see the notes after them.", "structure": {"cell": {"a": 3.567, "c": 11.637}, "sites": [["Ca", "4e", 0, 0, 0.3538], ["Si", "2a", 0, 0, 0], ["O", "4c", 0, 0.5, 0], ["O", "4e", 0, 0, 0.1553]], "relaxed_in": "r²SCAN", "starting_structure": "a calculated one from the Materials Project"}, "values": {"host_band_gap_eV": 6.13, "stable_charges": null, "transition_levels": [{"charges": "+1/-1", "above_valence_band_eV": null, "below_conduction_band_eV": null}]}, "ground_state": {"method": "r²SCAN", "program": "our DFT code", "energy_above_hull_meV_per_atom": 153, "magnetic_order": "none"}, "notes_on_the_results": {"notes": ["VASP then ran HSE06 on two of the defect's structures and on the perfect cell, with the atoms held. Those are the states that were stable in r²SCAN or might become so, and the hybrid hasn't tested any other charge. The valence-band top is the perfect cell's highest level, moved by r²SCAN's step from its k-point to the true top, and the gap of 6.1 eV is HSE06's by our DFT code.", "As the Fermi level rises through the gap, the defect's charge seems to go from +1 to −1. (+1/−1) isn't settled: at a charge of 0, the search for a trapped electron found only one that has at most a quarter of its orbital on any one atom, and whose depth this method can't give. Whatever that state's energy, the charges +1 and −1 cross 5.49 eV above the valence-band top and 0.64 eV below the conduction-band bottom, so the donor level is at least that deep. The charge of −1 may not be stable at all, since the state at a charge of 0 may lie lower.", "Counting from the valence-band top, the study from r²SCAN's energies, in the same gap, has (+1/−1) unsettled at 5.48 eV.", "At a charge of +1, it has 5 Ca at 2.22 to 2.60 Å, 1 Si at 2.25 Å and 4 O at 2.63 Å, where O had 1 Si at 1.81 Å, 5 Ca at 2.31 to 2.52 Å and 4 O at 2.54 Å. At a charge of −1, it has 4 Ca at 2.13 to 2.28 Å and 3 O at 2.40 to 2.45 Å, where O had 1 Si at 1.81 Å and 5 Ca at 2.31 to 2.52 Å (of which 2 Ca are now 3.98 Å away and 1 Si is now 3.15 Å away), and lies 1.9 Å off the site.", "HSE06 often makes so wide a gap too narrow, by a few tenths of an eV or, in the widest, by over 2 eV, so levels may lie further from one edge or both than is given, and one just inside the true gap may be missed.", "The remaining notes are on the crystal's structure and ground state.", "The crystal lies 153 meV per atom above another structure of this formula, a measured one (COD 9014595) in space group Pnma."], "on_the_method": {"known_error": "Twenty donors' levels were 0.13 eV from measured ones on average, but the eight deeper than 0.1 eV were 0.3 off and the worst 1.2."}}, "run_times": {"this_property": ["Our DFT code, r²SCAN single point (7 atoms, 147 k-points): 5 s on 4 vCPUs (AMD EPYC).", "Our DFT code, HSE06 single point with band energies (7 atoms, 64 k-points, bands at 2 k-points): 86 s on 16 vCPUs (AMD EPYC).", "Our DFT code, r²SCAN single point with band energies (7 atoms, 243 k-points, bands at 4 k-points): 5 s on 4 vCPUs (AMD EPYC).", "Our DFT code, r²SCAN DFPT Γ-point phonons, permittivity and Born charges with their ground state (7 atoms, 147 k-points, further k-points of its own for the field's response): 17 s on 4 vCPUs (AMD EPYC).", "pydefect, finite-size charge corrections, 17 runs: 1 to 2 s each on 4 vCPUs, summing to 33 s.", "Its runs, timed or not, include those on the perfect crystal, and the semilocal search for the defect's structures."]}}